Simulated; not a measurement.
{"formula": "Hf4In5Al", "space_group": "P4/m", "property": "Bader charges", "method": {"name": "r²SCAN, with Bader's analysis of the density", "program": "our DFT code", "known_error": "In our tests on over 100 crystals, our DFT code's and VASP's mean charges of an element differed by 0.01 e in the median, and by about 0.3 e at most, in perchlorates, where our DFT code's match a calculation with all the electrons."}, "notes": ["A Bader charge is not an oxidation state: in a salt it's usually smaller, and in an alloy it also counts how the atoms share the space.", "Our own script averages the atoms' charges, and gives any maximum of the density on a bond between two like atoms of a non-metal or metalloid to those atoms.", "Electrons between the atoms, as in an electride, count as an atom's unless the density has a maximum there.", "The values leave out spin–orbit coupling."], "values": {"mean_charges_e": {"Hf": 0.87, "In": -0.66, "Al": -0.15}, "mean_basin_volumes_Å3": {"Hf": 18.4, "In": 23.6, "Al": 18.2}}, "structure": {"cell": {"a": 6.83, "c": 4.493}, "sites": [["Hf", "4j", 0.1259, 0.3049, 0], ["In", "1b", 0, 0, 0.5], ["In", "4k", 0.1925, 0.6009, 0.5], ["Al", "1c", 0.5, 0.5, 0]], "relaxed_in": "r²SCAN", "starting_structure": "a calculated one, made by putting other elements into a structure from the Materials Project or the Crystallography Open Database and relaxing it with the learned potential PET-OMat"}, "ground_state": {"method": "r²SCAN", "program": "our DFT code", "energy_above_hull_meV_per_atom": 30, "magnetic_order": "none"}, "run_times": {"this_property": ["Our DFT code, r²SCAN single point with Bader charges (10 atoms, 400 k-points): 40 s on 4 vCPUs (AMD EPYC)."]}}